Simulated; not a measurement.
{"series": "Guests put into the same voids of amorphous TiN, in which only the guest changes", "guest": "Rh", "host": "amorphous TiN", "what": "One extra Rh atom, put in turn into each cell's roomiest void and the roomiest that lies 4.5 Å or more from that, and the lowest way that was found out of the place in which it comes to rest. That can be the site of a host atom, which it has pushed away. These are single hops, often uphill or with neighbours moving too, and not a path across the film.", "method": "Plane-wave PAW DFT in our DFT code, in neutral cells at the host's own lattice, with a Gaussian smearing of 0.1 eV and no vibrational terms. r²SCAN relaxed the atoms to about 0.025 eV/Å, and ran climbing-image elastic bands to 0.06, at the one k-point (¼, ¼, ¼) and without the program's default test that a top has only one unstable direction. Its energies are single points with a search for lower electronic states, on a shifted 2×2×2 mesh, with a smooth cutoff centred on 510 eV, and are extrapolated to no smearing. PBEsol and RPBE have the same structures, scaled to the host's volume in that functional, with no relaxation or search of their own, so a very low barrier can come out negative. They start from r²SCAN's state, or for a foreign guest from V to Ni afresh, with a moment on it.", "search": "The learned potential PET-MAD-S 1.6 let the guest fall, up to six times, to any lower state that it found within 2 Å or behind a barrier under 0.3 eV. It then pulled it in up to 16 directions until it rested in a well 2 Å or more away, and relaxed up to six of those paths. r²SCAN ran up to four of the lowest. From r²SCAN's start, another learned potential then made bands to up to 32 points around the guest, and r²SCAN ran up to three of the lowest. Where r²SCAN met a lower start, both searches proposed again from there, for up to six rounds in all. r²SCAN's lowest band from the last start that moves the guest 1.8 Å or more is given, with any that ends in a well preferred.", "definitions": "The solution energy is the cell's with the guest, less the host's and that of an atom of the guest's element. Where the host relaxed to a lower state once the guest was taken out, that state is the reference (host_settled_by_eV). The barrier is the path's top over its start, and the top over the element is the sum of those two. Any settling of the glass along the path counts in its top and end. An element's reference is its crystal, relaxed in each functional: face-centred cubic Rh. A rate is (kT/h) exp(−barrier/kT), with that prefactor assumed, for a guest that is already at the start. It ignores the hop back, and so is no rate of diffusion. Neighbours lie within 0.45 Å of the sum of the two covalent radii. Charges and volumes are Bader's, and are null where the program warned of unstable basins at or beside the guest, and for Be, whose charges proved erratic. Moments are Hirshfeld's, and in a host that is otherwise no magnet a small one on the cell alone may be an artefact. atoms_near lists those within 3.6 Å of the guest, by their x, y and z from it in Å. band is at the one k-point, and gives each image's distance of the guest from its start in Å, and its energy in eV. Of the other bands, an unfinished one was usually stopped as too high, so its top is no saddle, and one to no well ends under 0.05 eV below its top. band's_warnings are the program's own codes. estimated_change_at_a_relaxed_volume_eV comes from the pressures and the bulk modulus, and isn't included in any value.", "lab_check": "This missed its check. It rests on three loose measurements of Cu's activation energy, with a mark of 25% on average. The last probably includes the energy of solution, and our mean top over the element is 58% under it. We found no value that we could use for amorphous Ta–N, Ta–Si–N, Ti–Si–N, W–N or a carbide. In 32 scored cases in metallic glasses the same barrier was on average 53% off, and too low in all. So these single hops' barriers and rates shouldn't be taken for those of long-range diffusion. No solution energy was checked.", "known_errors": "Sites differ, so in nitrides and carbides a case's mean solution energy has a standard error of about 0.24 eV (34% of its typical size), and its mean barrier one of 0.23 eV (18%). In other hosts those are 0.16 eV (26%) and 0.18 eV (16%). A missed path leaves a barrier too high, and a missed site leaves a solution energy too high and usually its barrier too low. A settling of the glass that no run exposed counts as binding, and leaves a solution energy too low. The later rounds of the search lowered the first round's top by over 0.1 eV in 161 of 791 voids. In 5% of hops the motion across the top is chiefly the host's, so the barrier of the guest's own step may differ. In 15 cases, a search twice as hard from another seed moved 90 solution energies by a mean of 0.24 eV (31% of their mean size): 22 down and 14 up by over 0.1 eV, and at worst by 2.0. It moved 88 barriers by a mean of 0.29 eV (22% of their mean size): 22 down and 24 up by over 0.1 eV, and at worst by 2.5. It moved those 15 cases' mean barriers by a mean of 0.16 eV (12% of their mean size). Going from the one k-point to the mesh moved 1309 barriers of voids and vacancies by a mean of 0.05 eV (5% of their mean size), and a 3×3×3 mesh then moved 16 voids' barriers by a mean of 0.02 eV (1% of their mean size). VASP's r²SCAN, on the same structures, differed from 23 barriers by a mean of 0.005 eV (0.5% of their mean size). The test of a top's order left 13 voids' barriers unchanged, 12 of them in metallic glasses. Three more, in trial cells of nitrides, gave no comparison, as the repeat found a lower start. No larger cell was tried.", "the_host": {"cells": "2 periodic cells with no surface, chosen from four or five for a low energy and no strong Bragg peak, though so small a cell can be partly ordered or demixed. Learned potentials quenched them from the melt (PET-MAD-S 1.6 at about 700 and 2000 K/ps), with springs to keep hot anions from pairing. The learned PET-MAD-S 1.6 annealed each briefly and kept whichever of 340 or more local disturbances, swaps of unlike atoms among them, lowered it, and r²SCAN relaxed it to about zero stress. Such a glass can still settle further, and a deposited film can be more porous, less pure or crystalline.", "atoms_in_a_cell": {"N": 60, "Ti": 60}, "in_r²SCAN_without_spin": {"density_g_cm3": 4.77, "one_cell's_rough_bulk_modulus_GPa": 200, "states_at_the_Fermi_level_per_eV_and_atom": 0.4}}, "over_the_voids": {"solution_energy_eV": {"count": 4, "mean": {"PBEsol": 0.37, "RPBE": 0.61}, "r²SCAN's_range": [-0.15, 1.58], "r²SCAN's_standard_error": 0.4, "methods'_agreement_beyond_0.05_eV": {"on_each_member's_sign": {"agree": 2, "disagree": 2}, "on_each_pair's_order": {"agree": 5, "disagree": 1}}}, "barrier_eV": {"count": 4, "mean": {"r²SCAN": 1.68, "RPBE": 1.58}, "r²SCAN's_range": [1.53], "r²SCAN's_standard_error": 0.11, "methods'_agreement_beyond_0.05_eV": {"on_each_member's_sign": {"agree": 4, "disagree": 0}, "on_each_pair's_order": {"agree": 4, "disagree": 1, "too_close_to_tell": 1}}}, "top_over_the_element_eV": {"count": 4, "mean": {"r²SCAN": 2.17, "PBEsol": 2.1, "RPBE": 2.19}, "r²SCAN's_range": [1.42, 3.19], "r²SCAN's_standard_error": 0.37, "methods'_agreement_beyond_0.05_eV": {"on_each_member's_sign": {"agree": 4, "disagree": 0}, "on_each_pair's_order": {"agree": 5, "disagree": 0, "too_close_to_tell": 1}}}}, "voids": [{"cell": 1, "solution_energy_eV": {"PBEsol": -0.3, "RPBE": 0.06}, "barrier_eV": {"PBEsol": 2.11, "RPBE": 1.89}, "top_over_the_element_eV": {"PBEsol": 1.81, "RPBE": 1.96}, "end_over_start_eV": {"PBEsol": 1.87, "RPBE": 1.58}, "log10_of_the_hop's_rate_per_s": {"100 °C": {"r²SCAN": -14.4, "PBEsol": -15.6, "RPBE": -12.7, "spread": 2.9}, "400 °C": {"r²SCAN": -2.0, "PBEsol": -2.6, "RPBE": -1.0, "spread": 1.6}}, "in_r²SCAN": {"start's_distance_from_the_void_Å": 0.4, "at_the_start": {"neighbours": {"N": {"count": 3, "shortest_Å": 2.07, "mean_Å": 2.09}, "Ti": {"count": 9, "shortest_Å": 2.48, "mean_Å": 2.8}}, "charge_e": -0.41, "volume_Å³": 17.6, "moment_μB": 0.0}, "host_atoms_displaced_over_1_Å_at_the_start": {}, "rise_in_the_cell's_pressure_on_insertion_GPa": 1.25, "estimated_change_at_a_relaxed_volume_eV": {"solution_energy": -0.03, "barrier": -0.06}, "at_the_top": {"neighbours": {"N": {"count": 2, "shortest_Å": 2.05, "mean_Å": 2.13}, "Ti": {"count": 9, "shortest_Å": 2.34, "mean_Å": 2.93}}, "charge_e": -0.54, "volume_Å³": 20.0, "moment_μB": 0.0}, "moving_most_across_the_top": "the guest", "at_the_end": {"neighbours": {"N": {"count": 2, "shortest_Å": 2.15, "mean_Å": 2.27}, "Ti": {"count": 8, "shortest_Å": 2.42, "mean_Å": 2.73}}, "charge_e": -0.87, "volume_Å³": 20.1, "moment_μB": 0.0}, "jump_Å": 1.81, "neighbours_left_behind": 7, "other_atoms_that_moved_over_1_Å": ["N 2.2"], "band": [[0.0, 0.0], [0.2, 0.28], [1.1, 1.55], [1.6, 1.39], [0.8, 1.25], [0.0, 0.02], [0.1, 0.34], [0.2, 0.92], [0.4, 1.05], [1.3, 2.03], [1.8, 1.63]], "other_bands'_tops_eV": ["2.17", "2.66", "2.87", "2.17 (unfinished)", "3.45 (unfinished)"], "moved_with_spin": false, "rise_in_the_cell's_pressure_from_start_to_top_GPa": 0.91}}, {"cell": 1, "solution_energy_eV": {"r²SCAN": 1.58, "PBEsol": 1.38, "RPBE": 1.55}, "end_over_start_eV": {"PBEsol": 0.88, "RPBE": 0.73}, "log10_of_the_hop's_rate_per_s": {"100 °C": {"r²SCAN": -8.9, "PBEsol": -11.8, "RPBE": -8.9, "spread": 2.9}, "400 °C": {"r²SCAN": 1.1, "PBEsol": -0.5, "RPBE": 1.1, "spread": 1.6}}, "in_r²SCAN": {"start's_distance_from_the_void_Å": 0.6, "at_the_start": {"neighbours": {"N": {"count": 3, "shortest_Å": 2.02, "mean_Å": 2.19}, "Ti": {"count": 8, "shortest_Å": 2.36, "mean_Å": 2.75}}, "charge_e": -0.35, "volume_Å³": 16.3, "moment_μB": 0.0, "atoms_near": "N 1.15 -1.09 -1.26; N 0.01 1.44 1.44; Ti 1.91 0.15 1.38; N -2.01 -0.51 -1.42; Ti -0.38 -0.65 -2.46; Ti -0.67 -2.07 1.44; Ti -1.86 0.82 1.68; Ti -1.67 1.56 -1.33; Ti 2.00 0.80 -1.86; Ti 1.03 2.69 0.14; N 0.03 1.38 -2.57; N -2.35 -1.11 1.44; N 2.64 1.46 0.02; N 1.08 -1.53 2.45; Ti 0.49 -3.09 -1.40; N -1.06 -3.26 -0.06; N -3.06 1.54 0.21"}, "host_atoms_displaced_over_1_Å_at_the_start": {}, "rise_in_the_cell's_pressure_on_insertion_GPa": 2.03, "estimated_change_at_a_relaxed_volume_eV": {"solution_energy": -0.08, "barrier": -0.01}, "at_the_top": {"neighbours": {"N": {"count": 2, "shortest_Å": 2.06, "mean_Å": 2.12}, "Ti": {"count": 7, "shortest_Å": 2.28, "mean_Å": 2.68}}, "charge_e": -0.6, "volume_Å³": 18.8, "moment_μB": 0.0}, "moving_most_across_the_top": "Ti, 2.3 Å from the guest", "at_the_end": {"neighbours": {"N": {"count": 4, "shortest_Å": 2.01, "mean_Å": 2.2}, "Ti": {"count": 8, "shortest_Å": 2.33, "mean_Å": 2.68}}, "charge_e": -0.35, "volume_Å³": 15.8, "moment_μB": 0.0}, "jump_Å": 3.35, "neighbours_left_behind": 7, "other_atoms_that_moved_over_1_Å": [], "band": [[0.0, 0.0], [0.1, 0.72], [0.7, 1.27], [1.2, 1.33], [1.5, 1.44], [2.0, 1.39], [2.4, 1.61], [2.4, 1.24], [3.0, 1.01], [3.3, 0.85], [3.4, 0.68]], "other_bands'_tops_eV": ["1.63", "1.64", "1.83", "1.81 (unfinished)", "1.85 (unfinished)"], "moved_with_spin": false, "rise_in_the_cell's_pressure_from_start_to_top_GPa": 0.1}}, {"cell": 2, "solution_energy_eV": {"r²SCAN": -0.15, "PBEsol": -0.03, "RPBE": 0.14}, "barrier_eV": {"r²SCAN": 1.57, "PBEsol": 1.58, "RPBE": 1.29}, "top_over_the_element_eV": {"r²SCAN": 1.42, "PBEsol": 1.56, "RPBE": 1.44}, "end_over_start_eV": {"r²SCAN": 1.49, "PBEsol": 1.36, "RPBE": 1.19}, "log10_of_the_hop's_rate_per_s": {"100 °C": {"r²SCAN": -8.3, "PBEsol": -8.5, "RPBE": -4.6, "spread": 3.9}, "400 °C": {"r²SCAN": 1.4, "PBEsol": 1.3, "RPBE": 3.5, "spread": 2.2}}, "in_r²SCAN": {"start's_distance_from_the_void_Å": 0.7, "at_the_start": {"neighbours": {"N": {"count": 3, "shortest_Å": 2.02, "mean_Å": 2.23}, "Ti": {"count": 9, "shortest_Å": 2.54, "mean_Å": 2.86}}, "charge_e": -0.58, "volume_Å³": 18.9, "moment_μB": 0.0}, "host_atoms_displaced_over_1_Å_at_the_start": {"Ti": 1}, "rise_in_the_cell's_pressure_on_insertion_GPa": 1.16, "estimated_change_at_a_relaxed_volume_eV": {"solution_energy": -0.02, "barrier": -0.2}, "at_the_top": {"neighbours": {"N": {"count": 2, "shortest_Å": 1.97, "mean_Å": 2.05}, "Ti": {"count": 7, "shortest_Å": 2.28, "mean_Å": 2.78}}, "charge_e": -0.3, "volume_Å³": 19.2, "moment_μB": 0.0, "cell's_moment_μB": 0.2}, "moving_most_across_the_top": "the guest", "at_the_end": {"neighbours": {"N": {"count": 3, "shortest_Å": 2.08, "mean_Å": 2.18}, "Ti": {"count": 9, "shortest_Å": 2.36, "mean_Å": 2.89}}, "charge_e": -0.24, "volume_Å³": 18.2, "moment_μB": 0.0}, "jump_Å": 2.53, "neighbours_left_behind": 7, "other_atoms_that_moved_over_1_Å": ["Ti 1.3"], "band": [[0.0, 0.0], [0.1, 0.13], [0.1, 0.16], [0.1, 0.15], [0.1, 0.2], [0.1, 0.14], [0.2, 0.31], [0.8, 0.62], [1.4, 0.76], [2.1], [2.5, 1.65]], "other_bands'_tops_eV": ["2.60", "2.65", "2.61 (unfinished)", "3.08 (unfinished)"], "proposed_paths_that_gave_no_band": 1, "moved_with_spin": false, "rise_in_the_cell's_pressure_from_start_to_top_GPa": 2.21}}, {"cell": 2, "solution_energy_eV": {"r²SCAN": 0.59, "PBEsol": 0.43, "RPBE": 0.7}, "barrier_eV": {"r²SCAN": 1.53, "PBEsol": 1.41, "RPBE": 1.5}, "top_over_the_element_eV": {"r²SCAN": 2.12, "PBEsol": 1.84, "RPBE": 2.2}, "end_over_start_eV": {"r²SCAN": 0.44, "PBEsol": 0.55, "RPBE": 0.35}, "log10_of_the_hop's_rate_per_s": {"100 °C": {"r²SCAN": -7.8, "PBEsol": -6.2, "RPBE": -7.4, "spread": 1.6}, "400 °C": {"r²SCAN": 1.7, "PBEsol": 2.6, "RPBE": 1.9, "spread": 0.9}}, "host_settled_by_eV": {"r²SCAN": 0.21}, "in_r²SCAN": {"start's_distance_from_the_void_Å": 0.5, "at_the_start": {"neighbours": {"N": {"count": 3, "shortest_Å": 2.01, "mean_Å": 2.2}, "Ti": {"count": 8, "shortest_Å": 2.48, "mean_Å": 2.67}}, "charge_e": -0.68, "volume_Å³": 17.4, "moment_μB": 0.0}, "host_atoms_displaced_over_1_Å_at_the_start": {"N": 3, "Ti": 4}, "rise_in_the_cell's_pressure_on_insertion_GPa": 1.29, "estimated_change_at_a_relaxed_volume_eV": {"solution_energy": -0.05, "barrier": 0.02}, "at_the_top": {"neighbours": {"N": {"count": 3, "shortest_Å": 1.97, "mean_Å": 2.16}, "Ti": {"count": 9, "shortest_Å": 2.37, "mean_Å": 2.9}}, "charge_e": -0.42, "volume_Å³": 17.4, "moment_μB": 0.0}, "moving_most_across_the_top": "N, 2.3 Å from the guest", "at_the_end": {"neighbours": {"N": {"count": 2, "shortest_Å": 2.0, "mean_Å": 2.0}, "Ti": {"count": 8, "shortest_Å": 2.32, "mean_Å": 2.72}}, "charge_e": -0.56, "volume_Å³": 18.6, "moment_μB": 0.0}, "jump_Å": 2.78, "neighbours_left_behind": 7, "other_atoms_that_moved_over_1_Å": [], "band": [[0.0, 0.0], [0.7, 0.79], [1.2, 1.47], [1.2, 1.07], [1.2, 0.95], [1.5, 1.16], [2.2, 0.92], [2.5, 0.73], [2.7, 0.97], [2.8, 0.71], [2.8, 0.5]], "other_bands'_tops_eV": ["1.66", "1.91 (unfinished)", "1.95 (unfinished)", "2.00 (unfinished)", "2.18 (unfinished)"], "moved_with_spin": false, "rise_in_the_cell's_pressure_from_start_to_top_GPa": -0.35}}], "run_times": ["a search for paths on the learned potential PET-MAD-S 1.6 (121 atoms): 6,808 s on 16 vCPUs (AMD EPYC).", "r²SCAN relaxations and elastic bands in our DFT code, for a guest in a void, 8 runs (121 atoms): 65 to 91 s each on one H200.", "searches for saddles and their ends with a learned potential, and not DFT, 4 runs (121 atoms): 72 to 165 s each on one shared H100.", "searches for lower electronic states, and single points in r²SCAN, PBEsol and RPBE, in our DFT code, 7 runs (120 to 121 atoms): 30 to 112 s each on one H200.", "r²SCAN relaxation of an element's crystal in our DFT code (1 atoms): 9 s on 8 vCPUs (AMD EPYC).", "PBEsol relaxation of an element's crystal in our DFT code (1 atoms): 7 s on 8 vCPUs (AMD EPYC).", "RPBE relaxation of an element's crystal in our DFT code (1 atoms): 9 s on 8 vCPUs (AMD EPYC)."]}